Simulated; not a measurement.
{"formula": "LaSiBO5", "space_group": "P3_1", "property": "point defect", "of": {"defect": "O vacancy", "site": ["O", "3a", -0.0513, 0.9476, 0.4518]}, "method": {"name": "HSE06 supercell at one k-point, with the atoms held where r²SCAN left them after a search in PBEsol, and corrected for its size", "program": "VASP 6.6.1, with our DFT code for the band gap and the permittivities, and pydefect 0.10.1 for the correction", "known_error": "Seven anion vacancies' levels were 0.5 eV from measured ones on average."}, "notes": ["The remaining notes are on the crystal's structure and ground state.", "The gap in r²SCAN is typically 20 to 30% too narrow, by our tests."], "caution": "Some of these results are doubtful; see the notes after them.", "values": {"host_band_gap_eV": 7.18, "stable_charges": [2, 0], "further_charges_may_be_stable": true, "transition_levels": [{"charges": "+2/0", "above_valence_band_eV": 3.93, "below_conduction_band_eV": 3.25}]}, "structure": {"cell": {"a": 6.89, "c": 6.738}, "sites": [["La", "3a", -0.0008, 0.4093, 0], ["Si", "3a", -0.002, 0.4135, 0.5016], ["B", "3a", 0.1011, 0.1133, 0.3123], ["O", "3a", -0.0513, 0.9476, 0.4518], ["O", "3a", 0.1348, 0.6068, 0.6611], ["O", "3a", 0.1532, 0.3465, 0.361], ["O", "3a", 0.3324, 0.1414, 0.3137], ["O", "3a", 0.5458, 0.3987, 0.6716]], "relaxed_in": "r²SCAN", "starting_structure": "a measured one from the Crystallography Open Database"}, "ground_state": {"method": "r²SCAN", "program": "our DFT code", "energy_above_hull_meV_per_atom": 0, "magnetic_order": "none"}, "notes_on_the_results": {"notes": ["Charges from +2 to 0 were calculated, in a supercell of 72 atoms whose images lie 9.6 Å apart. There, at one mean-value k-point, away from Γ, VASP relaxed nine defect structures with PBEsol, and then, with r²SCAN, the best at each charge that the defect held. A relaxation stops, often at its first step in the second functional, once it is predicted to gain under 4 meV more in the first or 8 meV in the second, and that gain is counted. One that runs out of steps may have up to 50 meV left. The size correction (after Kumagai and Oba) uses a static permittivity of 10.4 to 11.8 by axis. Of three sites it is on the one that is lowest at a charge of +2, by 0.64 and 0.96 eV in PBEsol. Its other charges were started only there, and on another site its levels may differ. Of the five sites that O has, only three were calculated.", "VASP then ran HSE06 on three of the defect's structures and on the perfect cell, with the atoms held. Those are the states that were stable in r²SCAN or might become so, and the hybrid hasn't tested any other charge. The valence-band top is the perfect cell's highest level, moved by r²SCAN's step from its k-point to the true top, and the gap of 7.2 eV is HSE06's by our DFT code.", "As the Fermi level rises through the gap, the defect's charge goes from +2 to 0. (+2/0) lies 3.93 eV above the valence-band top and 3.25 eV below the conduction-band bottom. It takes more than one electron at once (negative U), and there the charge +1 lies 0.80 eV higher. No negative state was found to be stable in the gap.", "Counting from the valence-band top, the study from r²SCAN's energies, in the same gap, has (+2/0) at 3.90 eV.", "At a charge of +2, its 2 nearest B (at first 1.44 Å away) move by 0.3 to 0.6 Å outwards. At a charge of 0, its 2 nearest B (at first 1.44 Å away) move by 0.2 to 0.4 Å inwards.", "Much of the conduction-band bottom lies on La, whose 4f levels r²SCAN misplaces, so the defect's levels are less sure than usual. No run was made at a negative charge, since the search stops where PBEsol shows no level of the defect's own for more electrons, so such a state isn't ruled out.", "HSE06 often makes so wide a gap too narrow, by a few tenths of an eV or, in the widest, by over 2 eV, so levels may lie further from one edge or both than is given, and one just inside the true gap may be missed.", "The remaining notes are on the crystal's structure and ground state.", "The crystal's relaxation moved far from the starting structure."]}, "run_times": {"this_property": ["Our DFT code, r²SCAN single point (24 atoms, 4×4×4 k-mesh): 14 s on 4 vCPUs (AMD EPYC).", "Our DFT code, HSE06 single point with band energies (24 atoms, 18 k-points, bands at 6 k-points): 1.7 min on 16 vCPUs (AMD EPYC).", "Our DFT code, r²SCAN single point with band energies (24 atoms, 81 k-points, bands at 4 k-points): 20 s on 4 vCPUs (AMD EPYC).", "Our DFT code, r²SCAN DFPT Γ-point phonons, permittivity and Born charges with their ground state (24 atoms, 4×4×4 k-mesh, further k-points of its own for the field's response): 64 s on 16 vCPUs (AMD EPYC).", "pydefect, finite-size charge corrections, 10 runs: 2 to 3 s each on 4 vCPUs, summing to 22 s.", "Its runs, timed or not, include those on the perfect crystal, and the semilocal search for the defect's structures."]}}